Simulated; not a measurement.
{"formula": "In2SnTe4", "space_group": "I-4", "property": "relaxed structure and formation energy", "method": {"name": "r²SCAN+rVV10", "program": "dft"}, "notes": ["The values with spin–orbit coupling rest on a further run, with no atom moved. All the others leave it out.", "The hull is built from a list of measured and predicted phases of these elements, in the same method. Most of those were relaxed by a learned potential and then loosely by DFT, which in a few left the potential's cell as it was.", "A label such as In1 counts that element's sites, in the structure's order.", "The formation energy is relative to fcc In, grey Sn and trigonal Te.", "Our list of phases has no other structure of this formula, so none was compared."], "caution": "Some of these results are doubtful; see the notes after them.", "values": {"formation_energy_eV_per_atom": -0.287, "energy_above_hull_meV_per_atom": 94, "cohesive_energy_eV_per_atom": 2.97, "band_gap_eV": 0.45, "gap_is_direct": false, "least_direct_gap_eV": 0.91, "density_g_per_cm3": 5.77, "volume_Å3_per_atom": 35.31, "magnetic_order": "none", "formation_energy_with_spin_orbit_eV_per_atom": -0.281, "band_gap_with_spin_orbit_eV": 0.43, "least_direct_gap_with_spin_orbit_eV": 0.85, "dimensions_of_bonding": 3, "is_polar": false, "nearest_neighbours_Å": {"In–Te": 2.8, "Sn–Te": 3.14}, "neighbours": {"In1": "4 Te at 2.80 Å [InTe₄ tetrahedron, angles 106 to 117°]", "In2": "4 Te at 2.82 Å [InTe₄, with angles of 95 and 145°]", "Sn": "4 Te at 3.14 Å [SnTe₄ tetrahedron, angles 102 to 125°]", "Te": "2 In at 2.80 and 2.82 Å (101° apart) and 1 Sn at 3.14 Å"}, "lowest_mixture_of_other_formulas": [{"formula": "In2Te3", "space_group": "Cc", "share_of_atoms": 0.714, "formation_energy_eV_per_atom": -0.42, "structure_is_from": "our own calculations"}, {"formula": "SnTe", "space_group": "Fm-3m", "share_of_atoms": 0.286, "formation_energy_eV_per_atom": -0.283, "structure_is_from": "the Materials Project"}], "energy_above_that_mixture_meV_per_atom": 94}, "structure": {"cell": {"a": 7.308, "c": 9.256}, "sites": [["In", "2a", 0, 0, 0], ["In", "2c", 0, 0.5, 0.25], ["Sn", "2b", 0, 0, 0.5], ["Te", "8g", 0.2224, 0.2401, 0.8422]], "relaxed_in": "r²SCAN+rVV10", "before_relaxation": {"source": "a calculated one from the Open Quantum Materials Database", "space_group": "I-4", "cell": {"a": 6.708, "c": 12.424}, "sites": [["In", "2a", 0, 0, 0], ["In", "2c", 0, 0.5, 0.25], ["Sn", "2b", 0, 0, 0.5], ["Te", "8g", 0.2154, 0.248, 0.8554]]}}, "notes_on_the_results": {"notes": ["DFT reaches this structure both by itself and after a learned potential has taken the relaxation's first steps. No distortion of lower symmetry was looked for, except any that an order of spins or orbitals brings, so the crystal may be unstable against one.", "With a gap as narrow as this crystal's, r²SCAN+rVV10 can put the wrong valley lowest, as it does in Ge.", "In a separate calculation of its elastic constants at 0 K, a strain lowered the structure's energy, so it came out mechanically unstable. These values are for it undistorted.", "The crystal's relaxation moved far from the starting structure.", "Through its 4 Te, each In shares corners with 4 In (In–Te–In 101°) and 4 Sn. Through its 4 Te, Sn shares corners with 8 In.", "No moments survive from a start with parallel spins.", "The band gap is indirect, from the zone-boundary point k = (0.5, 0, 0.5) to the zone-boundary point k = (0, 0, 1). The least direct gap lies at the zone-boundary point k = (0, 0, 1). Here k is in the reciprocal axes of the conventional cell.", "In r²SCAN+rVV10, a gap as narrow as this crystal's is often half the real one, or less."], "on_the_method": {"known_error": "On compounds with a large volume per atom in our tests, it missed measured formation enthalpies by 0.06 eV per atom and volumes by 1.7% on average. Its competing phases and elements may have used any of our builds. Put on one zero, their energies agreed within 0.13 meV per atom in nine of ten, but about one magnetic run in fifty ended in another state."}}, "run_times": {"relaxation_and_ground_state": ["The learned potential PET-MAD, first guess at the structure, which DFT may not use (7 atoms): 19 s on 4 vCPUs (AMD EPYC).", "r²SCAN+rVV10 single point, 3 runs (7 atoms): from 10 s (4×4×4 k-mesh) to 12 s (32 k-points, spin-polarised) on 4 vCPUs (AMD EPYC), summing to 33 s.", "r²SCAN+rVV10 relaxation, 4 runs (7 atoms): from 10 s (4×4×4 k-mesh, 2 steps) to 23 s (75 k-points, 8 steps) on 4 vCPUs (AMD EPYC), summing to 69 s.", "r²SCAN+rVV10 relaxation (7 atoms, 144 k-points, 6 steps): 14 s on 16 vCPUs (AMD EPYC).", "r²SCAN+rVV10 single point with band energies (7 atoms, 108 k-points, bands at 78 k-points): 9 s on 16 vCPUs (AMD EPYC).", "r²SCAN+rVV10 single point with band energies (7 atoms, 108 k-points, bands at 10 k-points): 11 s on 4 vCPUs (AMD EPYC).", "r²SCAN+rVV10+SOC single point with band energies (7 atoms, 4×4×4 k-mesh, bands at 10 k-points): 11 s on 16 vCPUs (AMD EPYC).", "Together these used 18 vCPU-minutes."]}}